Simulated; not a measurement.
{"formula": "La3Zn2Al3", "space_group": "Cmcm", "property": "relaxed structure and formation energy", "method": {"name": "r²SCAN", "program": "dft", "known_error": "On alloys and other crystals with few anions or none in our tests, it missed measured formation enthalpies by 0.05 eV per atom and volumes by 1.5% on average. Its competing phases and elements may have used one too. Put on one zero, their energies agreed within 0.13 meV per atom in nine of ten, but about one magnetic run in fifty ended in another state."}, "notes": ["A learned potential took the relaxation's first steps, and DFT finished it. No distortion of lower symmetry was looked for, except any that an order of spins or orbitals brings, so the crystal may be unstable against one.", "The hull is built from a list of measured and predicted phases of these elements, in the same method. Most of those were relaxed by a learned potential and then loosely by DFT, which in a few left the potential's cell as it was.", "The states at the Fermi level are averaged over about 0.1 eV.", "A label such as La1 counts that element's sites, in the structure's order.", "The formation energy is relative to double hcp La, hcp Zn and fcc Al.", "Our list of phases has no other structure of this formula, so none was compared."], "values": {"formation_energy_eV_per_atom": -0.455, "energy_above_hull_meV_per_atom": 23, "cohesive_energy_eV_per_atom": 3.64, "band_gap_eV": 0.0, "states_at_fermi_level_per_eV_per_atom": 0.35, "unenhanced_sommerfeld_coefficient_mJ_per_K2_per_mol_of_atoms": 0.83, "density_g_per_cm3": 5.3, "volume_Å3_per_atom": 24.63, "magnetic_order": "none", "dimensions_of_bonding": 3, "is_polar": false, "nearest_neighbours_Å": {"Zn–Al": 2.68, "La–Zn": 3.19, "La–Al": 3.2}, "neighbours": {"La1": "5 Al (2 at 3.20, 1 at 3.27 and 2 at 3.31 Å), 4 Zn at 3.44 Å and 6 La (2 at 3.77 and 4 at 4.00 Å)", "La2": "4 Zn (2 at 3.19, 1 at 3.29 and 1 at 3.32 Å), 7 Al at 3.22 to 3.52 Å and 4 La (1 at 3.77, 2 at 4.00 and 1 at 4.02 Å)", "Zn": "4 Al (1 at 2.68, 2 at 2.69 and 1 at 2.90 Å) and 6 La at 3.19 to 3.44 Å", "Al1": "2 Zn at 2.68 Å (123° apart) and 7 La (2 at 3.20, 1 at 3.27 and 4 at 3.33 Å)", "Al2": "3 Zn (2 at 2.69 and 1 at 2.90 Å), 1 Al at 2.71 Å and 6 La at 3.22 to 3.52 Å"}, "shortest_distances_of_other_pairs_Å": {"Zn–Zn": 3.97}, "lowest_mixture_of_other_formulas": [{"formula": "La6Zn7Al5", "space_group": "Cm", "share_of_atoms": 0.643, "formation_energy_eV_per_atom": -0.471, "structure_is_from": "our own calculations"}, {"formula": "LaAl", "space_group": "Cmcm", "share_of_atoms": 0.25, "formation_energy_eV_per_atom": -0.466, "structure_is_from": "the Materials Project"}, {"formula": "LaAl2", "space_group": "Fd-3m", "share_of_atoms": 0.107, "formation_energy_eV_per_atom": -0.541, "structure_is_from": "the Materials Project"}], "energy_above_that_mixture_meV_per_atom": 23}, "structure": {"cell": {"a": 4.694, "b": 10.895, "c": 15.408}, "sites": [["La", "4c", 0, 0.1148, 0.25], ["La", "8f", 0, 0.3959, 0.1076], ["Zn", "8f", 0, 0.3024, 0.5972], ["Al", "4c", 0, 0.8151, 0.25], ["Al", "8f", 0, 0.1138, 0.0353]], "relaxed_in": "r²SCAN", "before_relaxation": {"source": "a calculated one from the Alexandria database", "space_group": "Cmcm", "cell": {"a": 4.692, "b": 10.913, "c": 15.401}, "sites": [["La", "4c", 0, 0.115, 0.25], ["La", "8f", 0, 0.3972, 0.1085], ["Zn", "8f", 0, 0.302, 0.5971], ["Al", "4c", 0, 0.8174, 0.25], ["Al", "8f", 0, 0.1133, 0.0358]]}}, "notes_on_the_results": {"notes": ["The relaxed crystal is itself among the listed phases, one from Alexandria.", "No lower state came from starting with parallel or opposed spins."]}, "run_times": {"relaxation_and_ground_state": ["The learned potential PET-MAD, first guess at the structure, which DFT may not use (16 atoms): 14 s on 4 vCPUs (AMD EPYC).", "r²SCAN single point, 2 runs (16 atoms): 24 s (96 k-points, light settings) and 62 s (30 k-points, spin-polarised) on 4 vCPUs (AMD EPYC).", "r²SCAN single point, 9 runs: from 15 s (16 atoms, 288 k-points) to 40 s (32 atoms, 48 k-points, spin-polarised, light settings) on 16 vCPUs, summing to 4.1 min.", "r²SCAN relaxation (16 atoms, 120 k-points, 5 steps): 19 s on 16 vCPUs (AMD EPYC).", "r²SCAN single point with band energies (16 atoms, 120 k-points, bands at 124 k-points): 26 s on 16 vCPUs (AMD EPYC).", "Together these used 84 vCPU-minutes."]}}